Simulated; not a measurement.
{"material": "Au₄Al", "family": "alloyed compounds of solder joints and wire bonds", "design": {"compound": "Au4Al", "pad_additive": "none", "pad_percent": 50, "solder_additive": "none", "solder_percent": 30}, "formula": "Au4Al", "started_from": "a measured structure of the plain compound (Büchler and Range, Journal of the Less-Common Metals 161, 347, 1990; Crystallography Open Database 1523317)", "space_group_of_that_start": "P2_13", "method": "r²SCAN, at 0 K, with the cell and atoms relaxed and without spin–orbit coupling", "check_against_measurements": {"summary": "For plain compounds the change of volume passed its check against diffraction, where differences between two missed by 1.6 percentage points (root mean square, 106 crystals), or 2.1 for those of Fe and Co (19). So did an additive's effect on it in alloys without Fe or Co, missing by 0.8 in 10 series. The heat was compared with calorimetry on 52 crystals, and on 11 additions, whose effects it missed by 3.7 kJ for each mole of atoms, against a bar of 2.5, and the energy above rivals is unchecked.", "properties": {"change of volume": {"bar": "missed, with an error in an additive's effect of 1.01 percentage points in alloys with Fe or Co, the only ones that missed, against a bar of 1 and 1.7 for predicting no change", "least_change_taken_as_resolved": "2.2 percentage points"}, "heat of reaction": {"bar": "missed, with an error in a change of 11 kJ for each mole of atoms, against a bar of 8 and 27 for predicting no change", "least_change_taken_as_resolved": "11.1 kJ/mol of atoms"}}}, "warnings": "The compound is in the lowest of the ordered structures that were tried, which isn't always the one that is known, and it may form only when hot or under pressure. Most measured compounds of Cu, Ni, Fe and Co give out more heat than is calculated, so a positive heat needn't mean that one doesn't form. The rivals are the elements and a list of binary compounds, calculated in the same way, with no solid solutions or ternary compounds. Phonons aren't tested.", "volume_change_on_forming_from_the_solid_elements_percent": -1.32, "heat_of_formation_kJ_per_mole_of_atoms": -20.49, "energy_above_its_rivals_kJ_per_mole_of_atoms": -1.25, "rivals_lowest_mixture_by_shares_of_the_atoms": {"Au": 0.267, "Au8Al3": 0.733}, "largest_move_of_an_atom_on_relaxing_angstrom": 0.06, "largest_strain_of_the_cells_shape_percent": 0.0, "passes_the_test_of_stability": true, "test_of_stability": "On relaxing, no atom moves by over 0.6 Å and the cell's shape strains by at most 12%. The crystal also lies at most 5 kJ for each mole of atoms above its rivals, or, if the compound without additives already lies above its own rivals, at most 5 kJ more than that.", "volume_cubic_angstrom_per_atom": 16.986, "density_g_per_cm3": 15.932, "structure_before_relaxing": {"cell_angstrom": [[6.923, 0.0, 0.0], [0.0, 6.923, 0.0], [0.0, 0.0, 6.923]], "symbols": ["Au", "Au", "Au", "Au", "Au", "Au", "Au", "Au", "Au", "Au", "Au", "Au", "Au", "Au", "Au", "Au", "Al", "Al", "Al", "Al"], "fractional_positions": [[0.0673, 0.0673, 0.0673], [0.4327, 0.9327, 0.5673], [0.5673, 0.4327, 0.9327], [0.9327, 0.5673, 0.4327], [0.0375, 0.8672, 0.7007], [0.4625, 0.1328, 0.2007], [0.5375, 0.6328, 0.2993], [0.9625, 0.3672, 0.7993], [0.7007, 0.0375, 0.8672], [0.2007, 0.4625, 0.1328], [0.2993, 0.5375, 0.6328], [0.7993, 0.9625, 0.3672], [0.8672, 0.7007, 0.0375], [0.1328, 0.2007, 0.4625], [0.6328, 0.2993, 0.5375], [0.3672, 0.7993, 0.9625], [0.6903, 0.6903, 0.6903], [0.8097, 0.3097, 0.1903], [0.1903, 0.8097, 0.3097], [0.3097, 0.1903, 0.8097]]}, "structure_after_relaxing": {"cell_angstrom": [[6.9776, 0.0, 0.0], [0.0, 6.9776, 0.0], [0.0, 0.0, 6.9776]], "symbols": ["Au", "Au", "Au", "Au", "Au", "Au", "Au", "Au", "Au", "Au", "Au", "Au", "Au", "Au", "Au", "Au", "Al", "Al", "Al", "Al"], "fractional_positions": [[0.06698, 0.06698, 0.06698], [0.43302, 0.93302, 0.56698], [0.56698, 0.43302, 0.93302], [0.93302, 0.56698, 0.43302], [0.03443, 0.86283, 0.69858], [0.46557, 0.13717, 0.19858], [0.53443, 0.63717, 0.30142], [0.96557, 0.36283, 0.80142], [0.69858, 0.03443, 0.86283], [0.19858, 0.46557, 0.13717], [0.30142, 0.53443, 0.63717], [0.80142, 0.96557, 0.36283], [0.86283, 0.69858, 0.03443], [0.13717, 0.19858, 0.46557], [0.63717, 0.30142, 0.53443], [0.36283, 0.80142, 0.96557], [0.6856, 0.6856, 0.6856], [0.8144, 0.3144, 0.1856], [0.1856, 0.8144, 0.3144], [0.3144, 0.1856, 0.8144]]}, "unused_percentage": "Where the design's additive is \"none\", nothing is added, and the percentage beside it has no effect.", "run_times": ["r²SCAN relaxation of the cell, 2 runs (20 atoms): 37 to 47 s each on 16 vCPUs (AMD EPYC).", "r²SCAN bands in the DFT code (20 atoms): 41 s on 16 vCPUs (Intel Xeon)."]}